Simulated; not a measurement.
{"formula": "Mg2AuAlSe4", "space_group": "I-42m", "property": "surface energy and band edges", "of": {"face": "(1 1 0)", "terminations": ["Se, with 2 Mg at 0.15 Å beneath it as cut", "AuAlSe2, with Se at 1.95 Å beneath it as cut"]}, "method": {"name": "r²SCAN+rVV10 on a slab", "program": "dft"}, "notes": ["The cut breaks 4.2 Mg–Se (2.56 Å), 2.1 Al–Se (2.39 Å) and 2.1 Au–Se (2.63 Å) bonds per nm², for the two new faces together.", "The slab's two sides differ, so its energy and stress are their means, and any pair of numbers is in the order of the terminations.", "The slab is bare and stoichiometric. A learned potential (PET-OMat) chose its cut and starting positions, from which r²SCAN+rVV10 relaxed it, with its middle held.", "The values leave out spin–orbit coupling.", "The remaining notes are on the crystal's structure and ground state.", "The gap in r²SCAN+rVV10 is typically 20 to 30% too narrow, by our tests."], "caution": "Some of these results are doubtful; see the notes after them.", "values": {"mean_surface_energy_J_per_m2": null, "ionisation_energy_eV": null, "electron_affinity_eV": null}, "structure": {"cell": {"a": 5.92, "c": 11.374}, "sites": [["Mg", "4d", 0, 0.5, 0.25], ["Au", "2a", 0, 0, 0], ["Al", "2b", 0, 0, 0.5], ["Se", "8i", 0.2324, 0.2324, 0.3783]], "relaxed_in": "r²SCAN+rVV10", "starting_structure": "a calculated one from the Alexandria database", "slab": {"atoms": 40, "thickness_A": 20.9, "surface_cell": {"a": 7.06, "b": 7.06, "gamma": 107.3}}}, "ground_state": {"method": "r²SCAN+rVV10", "program": "dft", "energy_above_hull_meV_per_atom": 74, "magnetic_order": "none"}, "notes_on_the_results": {"notes": ["More than 3.5 Å below the face, neighbouring atoms move 0.5 Å against each other as the slab relaxes, so it may no longer be a piece of this crystal. So its figures are unreliable, and none is given as a value."], "on_the_method": {"known_error": "None applies, since it gives no value."}}, "run_times": {"this_property": ["The learned potential PET-OMat, first guess at the structure, which DFT may not use (8 atoms): 9 s on 4 vCPUs (AMD EPYC).", "The learned potential PET-OMat, screening and relaxations of candidate slabs, 3 runs (at most 128 atoms): from 43 s (1 face) to 7.6 min (13 faces) on 16 vCPUs, summing to 9.5 min.", "r²SCAN+rVV10 single point, 8 runs (cell with vacuum): from 19 s (40 atoms, 9 k-points) to 59 s (48 atoms, 8 k-points) on 16 vCPUs, summing to 4.5 min.", "r²SCAN+rVV10 single point, 7 runs: from 12 s (8 atoms, 54 k-points) to 54 s (24 atoms, 16 k-points, cell with vacuum) on 4 vCPUs (Intel Xeon), summing to 3.8 min.", "r²SCAN+rVV10 relaxation in a fixed cell, 8 runs (cell with vacuum): from 15 s (32 atoms, 9 k-points, 5 steps) to 93 s (64 atoms, 6 k-points, 9 steps) on 16 vCPUs, summing to 6.5 min.", "r²SCAN+rVV10 single point with band energies, 4 runs (cell with vacuum): from 64 s (40 atoms, 9 k-points, bands at 13 k-points) to 1.7 min (64 atoms, 8 k-points, bands at 18 k-points) on 16 vCPUs, summing to 5.6 min.", "r²SCAN+rVV10 single point with band energies, 2 runs (8 atoms, bands at 1 k-point): 10 s (32 k-points) and 11 s (75 k-points) on 4 vCPUs (Intel Xeon).", "HSE06 single point with band energies (8 atoms, 75 k-points, bands at 1 k-point): 17 s on 16 vCPUs (Intel Xeon).", "HSE06 single point (24 atoms, 9 k-points, cell with vacuum): 74 s on 16 vCPUs (Intel Xeon).", "Together these used 7.7 vCPU-hours.", "These runs were for 4 cuts of its faces together."]}}